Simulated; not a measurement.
{"formula": "Sr6PdAg5", "space_group": "Cmmm", "property": "Bader charges", "method": {"name": "r²SCAN, with Bader's analysis of the density", "program": "our DFT code", "known_error": "In our tests on over 100 crystals, our DFT code's and VASP's mean charges of an element differed by 0.01 e in the median, and by about 0.3 e at most, in perchlorates, where our DFT code's match a calculation with all the electrons."}, "notes": ["A Bader charge is not an oxidation state: in a salt it's usually smaller, and in an alloy it also counts how the atoms share the space.", "Our own script averages the atoms' charges, and gives any maximum of the density on a bond between two like atoms of a non-metal or metalloid to those atoms.", "Electrons between the atoms, as in an electride, count as an atom's unless the density has a maximum there."], "values": {"mean_charges_e": {"Sr": 1.29, "Pd": -1.59, "Ag": -1.23}, "mean_basin_volumes_Å3": {"Sr": 21.0, "Pd": 37.3, "Ag": 36.5}}, "structure": {"cell": {"a": 5.448, "b": 16.34, "c": 7.764}, "sites": [["Sr", "4k", 0, 0, 0.242], ["Sr", "8n", 0, 0.3371, 0.2467], ["Pd", "2b", 0.5, 0, 0], ["Ag", "2c", 0.5, 0, 0.5], ["Ag", "4i", 0, 0.1704, 0], ["Ag", "4j", 0, 0.1675, 0.5]], "relaxed_in": "r²SCAN", "starting_structure": "a calculated one from the Alexandria database"}, "ground_state": {"method": "r²SCAN", "program": "our DFT code", "energy_above_hull_meV_per_atom": 66, "magnetic_order": "none"}, "run_times": {"this_property": ["Our DFT code, r²SCAN single point with Bader charges (12 atoms, 270 k-points): 16 s on 16 vCPUs (AMD EPYC)."]}}